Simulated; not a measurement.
{"conductor": "ZrN (rock salt)", "space_group": "Fm-3m (225)", "shape": "a free-standing (100) film", "atoms_in_the_bare_cut's_repeat": "Zr8N8", "nominal_thickness_nm_at_r²SCAN's_lattice": 1.83, "series": ["The (100) films of ZrN (rock salt)", "Conductors' bare films of about 1.8 nm in thickness"], "about": "The ballistic conductance counts the channels that are open along the current, with the atoms at rest. It's the most that this perfect periodic structure could pass, with ideal contacts, and isn't a resistivity: a real line conducts far less once it's longer than a mean free path, and roughness can scatter its surface's states most.", "method": "Plane-wave PAW DFT in VASP, in r²SCAN, PBEsol, RPBE and PBEsol+SOC, at 450 eV, with the datasets N and Zr_sv, about 15 Å of vacuum and no dipole correction. The structure is r²SCAN's, and in PBEsol and RPBE it's scaled evenly to that method's own bulk volume, without being relaxed again. PBEsol+SOC adds spin–orbit coupling to PBEsol's converged potential, without further self-consistency. The self-consistent run, which gives the work function, has a Gaussian smearing of 0.06 eV, and k-points that span 60 Å or more. In its fixed potential we took the bands and their slopes at 777 k-points in r²SCAN, on a mesh that is 3 times as fine near the Fermi level. Our own script then continued each level linearly across its cell of that mesh, found the chemical potential at 300 K, and averaged the number of open channels over the electrons' energies. The bulk's values are calculated likewise, along the same direction. The nominal thickness is that of a layer that holds the conductor's atoms at the bulk's mean volume for an atom. The excess energy is at 0 K, over as much of the bulk crystal as its atoms make. 1 fΩ m² is 10⁻¹⁵ Ω m², and one quantum is 77.5 µS.", "structure_found_by": "It's a flat cut through the crystal. It keeps r²SCAN's bulk lattice along its plane, in the shortest repeat. PBEsol relaxed all its atoms, both as cut and from a shaken start with no symmetry. The shaken one ended no lower, to within 6 meV, so r²SCAN then relaxed the other. Longer repeats and other packings weren't searched, so it needn't be the lowest form, and a real film might reconstruct or break up. r²SCAN's relaxation has 0.1 eV of smearing, and k-points that span 40 Å or more. With those it also tried a start with parallel moments and one with mixed signs. No moment of 0.1 μB stayed that lowers the cell by 3 meV, so the final runs start with no spin.", "tests": "Our sums gave free electrons' exact conductance within 1% in one, two and three dimensions, but they can miscount at a node or a small gap, usually upwards, unless the mesh there is very fine. Several metals' bulk conductances are within about 1% of those that a second code, our DFT code, gave by another method, and CoSi's and CuAl2's within 3%. A finer mesh moved most tested bulks' by at most about 1%. In seven films, of Cu, Ru, Mo, NiAl, MoP, CoSi and NbAs, a cutoff of 600 eV, 5 Å more vacuum, denser k-points or a finer mesh for the bands moved r²SCAN's conductance by at most 1.1%, its excess energy by 0.4% and its work function by 0.03 eV (0.7%). ", "lab_check": "The conductance hasn't been checked against measurements. The work functions missed our check, on 24 clean faces of ten elements, in films of 1.5 nm or more, against Derry, Kern and Worth's recommended values (as arXiv:1902.07811 quotes them). On average r²SCAN's were 0.28 eV (5.9%) off, PBEsol's 0.20 eV (4.2%) and RPBE's 0.41 eV (8.7%), mostly too low, where our mark was 5%. Their changes between faces were 38 to 43% off, against a mark of 35%, though about 89% had the right sign.", "results": {"r²SCAN": {"ballistic_conductance_along": {"[011]": {"in_quanta_of_2e2_over_h_per_nm_of_width": 23.8, "per_area_of_the_cross_section_per_fOhm_m2": 1.01, "the_bulk's_per_fOhm_m2": 1.13, "over_the_bulk's": 0.891, "quanta_with_the_chemical_potential_shifted_by_eV": {"-0.2": 22.7, "-0.1": 23.0, "+0.1": 23.8, "+0.2": 25.2}, "conductivity_over_the_bulk's_if_all_states_had_one_lifetime": 0.811}, "[001]": {"in_quanta_of_2e2_over_h_per_nm_of_width": 22.1, "per_area_of_the_cross_section_per_fOhm_m2": 0.936, "the_bulk's_per_fOhm_m2": 1.05, "over_the_bulk's": 0.891, "quanta_with_the_chemical_potential_shifted_by_eV": {"-0.2": 21.4, "-0.1": 21.5, "+0.1": 22.1, "+0.2": 23.2}, "conductivity_over_the_bulk's_if_all_states_had_one_lifetime": 0.811}}, "density_of_states_at_the_chemical_potential_per_eV_and_atom_of_the_conductor": 0.311, "the_bulk's_density_of_states": 0.323, "work_function_eV": 2.11, "excess_energy_eV_per_atom": 0.126, "excess_energy_per_nominal_surface_J_m2": 1.54}, "PBEsol": {"lengths_scaled_by": 0.9931, "ballistic_conductance_along": {"[011]": {"in_quanta_of_2e2_over_h_per_nm_of_width": 24.4, "per_area_of_the_cross_section_per_fOhm_m2": 1.04, "the_bulk's_per_fOhm_m2": 1.14, "over_the_bulk's": 0.906, "quanta_with_the_chemical_potential_shifted_by_eV": {"-0.2": 23.1, "-0.1": 23.6, "+0.1": 24.4, "+0.2": 25.5}, "conductivity_over_the_bulk's_if_all_states_had_one_lifetime": 0.827}, "[001]": {"in_quanta_of_2e2_over_h_per_nm_of_width": 22.6, "per_area_of_the_cross_section_per_fOhm_m2": 0.961, "the_bulk's_per_fOhm_m2": 1.06, "over_the_bulk's": 0.908, "quanta_with_the_chemical_potential_shifted_by_eV": {"-0.2": 21.7, "-0.1": 21.9, "+0.1": 22.5, "+0.2": 23.4}, "conductivity_over_the_bulk's_if_all_states_had_one_lifetime": 0.827}}, "density_of_states_at_the_chemical_potential_per_eV_and_atom_of_the_conductor": 0.312, "the_bulk's_density_of_states": 0.324, "work_function_eV": 2.35, "excess_energy_eV_per_atom": 0.128, "excess_energy_per_nominal_surface_J_m2": 1.58}, "RPBE": {"lengths_scaled_by": 1.0071, "ballistic_conductance_along": {"[011]": {"in_quanta_of_2e2_over_h_per_nm_of_width": 23.9, "per_area_of_the_cross_section_per_fOhm_m2": 1.0, "the_bulk's_per_fOhm_m2": 1.11, "over_the_bulk's": 0.902, "quanta_with_the_chemical_potential_shifted_by_eV": {"-0.2": 22.7, "-0.1": 23.1, "+0.1": 24.0, "+0.2": 25.1}, "conductivity_over_the_bulk's_if_all_states_had_one_lifetime": 0.823}, "[001]": {"in_quanta_of_2e2_over_h_per_nm_of_width": 22.1, "per_area_of_the_cross_section_per_fOhm_m2": 0.929, "the_bulk's_per_fOhm_m2": 1.03, "over_the_bulk's": 0.902, "quanta_with_the_chemical_potential_shifted_by_eV": {"-0.2": 21.3, "-0.1": 21.5, "+0.1": 22.1, "+0.2": 23.0}, "conductivity_over_the_bulk's_if_all_states_had_one_lifetime": 0.823}}, "density_of_states_at_the_chemical_potential_per_eV_and_atom_of_the_conductor": 0.331, "the_bulk's_density_of_states": 0.344, "work_function_eV": 2.13, "excess_energy_eV_per_atom": 0.096, "excess_energy_per_nominal_surface_J_m2": 1.16}, "PBEsol+SOC": {"lengths_scaled_by": 0.9931, "ballistic_conductance_along": {"[011]": {"in_quanta_of_2e2_over_h_per_nm_of_width": 24.0, "per_area_of_the_cross_section_per_fOhm_m2": 1.02, "the_bulk's_per_fOhm_m2": 1.14, "over_the_bulk's": 0.897, "quanta_with_the_chemical_potential_shifted_by_eV": {"-0.2": 22.9, "-0.1": 23.4, "+0.1": 24.1, "+0.2": 25.4}, "conductivity_over_the_bulk's_if_all_states_had_one_lifetime": 0.819}, "[001]": {"in_quanta_of_2e2_over_h_per_nm_of_width": 22.3, "per_area_of_the_cross_section_per_fOhm_m2": 0.947, "the_bulk's_per_fOhm_m2": 1.05, "over_the_bulk's": 0.9, "quanta_with_the_chemical_potential_shifted_by_eV": {"-0.2": 21.4, "-0.1": 21.7, "+0.1": 22.2, "+0.2": 23.2}, "conductivity_over_the_bulk's_if_all_states_had_one_lifetime": 0.819}}, "density_of_states_at_the_chemical_potential_per_eV_and_atom_of_the_conductor": 0.312, "the_bulk's_density_of_states": 0.324}}, "agreement_on_the_conductance_per_area": {"[011]": {"range_across_methods_as_percent_of_their_mean": 3, "it_is": "below the bulk's in every method"}, "[001]": {"range_across_methods_as_percent_of_their_mean": 3, "it_is": "below the bulk's in every method"}}, "inside_the_film": {"about": "In r²SCAN. The shares of the conductance along [011] weigh each state by its projections on the atoms' spheres, which favour d orbitals.", "layers": 8, "spacings_of_the_top_layers_in_the_bulk_and_here_A": [[2.291, 2.263], [2.291, 2.297], [2.291, 2.287]], "percent_of_the_conductance_by_layer_from_the_top": [["ZrN", 11.6], ["ZrN", 14.0], ["ZrN", 11.9], ["ZrN", 12.5], ["ZrN", 12.5], ["ZrN", 11.9], ["ZrN", 14.0], ["ZrN", 11.6]]}, "structure_in_r²SCAN": {"repeat_A": [[3.2402, 0.0, 0.0], [0.0, 3.2402, 0.0]], "currents'_directions": {"[011]": [1.0, 0.0, 0.0], "[001]": [0.707, 0.707, 0.0]}, "atoms_A": [["N", 0.0, 0.0, 7.414], ["Zr", 1.62, 1.62, 7.59], ["N", 1.62, 1.62, 9.752], ["Zr", 0.0, 0.0, 9.777], ["N", 0.0, 0.0, 12.085], ["Zr", 1.62, 1.62, 12.039], ["N", 1.62, 1.62, 14.322], ["Zr", 0.0, 0.0, 14.375], ["N", 0.0, 0.0, 16.678], ["Zr", 1.62, 1.62, 16.625], ["N", 1.62, 1.62, 18.915], ["Zr", 0.0, 0.0, 18.961], ["N", 0.0, 0.0, 21.248], ["Zr", 1.62, 1.62, 21.223], ["N", 1.62, 1.62, 23.586], ["Zr", 0.0, 0.0, 23.41]]}, "run_times": ["r²SCAN relaxation of a bulk crystal, in VASP, 2 runs (2 atoms): 19 to 39 s each on 16 vCPUs (AMD EPYC, Intel Xeon).", "r²SCAN bands of a bulk crystal, in VASP (2 atoms): 324 s on 16 vCPUs (Intel Xeon).", "PBEsol relaxation of a bulk crystal, in VASP, 2 runs (2 atoms): 15 to 22 s each on 16 vCPUs (AMD EPYC).", "PBEsol bands of a bulk crystal, in VASP (2 atoms): 155 s on 16 vCPUs (AMD EPYC).", "RPBE relaxation of a bulk crystal, in VASP, 2 runs (2 atoms): 8 to 14 s each on 16 vCPUs (AMD EPYC, Intel Xeon).", "RPBE bands of a bulk crystal, in VASP (2 atoms): 183 s on 16 vCPUs (Intel Xeon).", "PBEsol bands with spin–orbit coupling of a bulk crystal, in VASP (2 atoms): 1,030 s on 16 vCPUs (AMD EPYC).", "PBEsol relaxation of a film, in VASP, 2 runs (16 atoms): 339 to 957 s each on 16 vCPUs (AMD EPYC).", "r²SCAN relaxation of a film, in VASP (16 atoms): 1,080 s on 16 vCPUs (AMD EPYC).", "r²SCAN single point of a film, in VASP, 2 runs (16 atoms): 861 to 1,105 s each on 16 vCPUs (AMD EPYC).", "r²SCAN bands of a film, in VASP (16 atoms): 5,102 s on 16 vCPUs (AMD EPYC).", "r²SCAN single point of a bulk crystal, in VASP (2 atoms): 85 s on 16 vCPUs (AMD EPYC).", "PBEsol bands of a film, in VASP (16 atoms): 2,993 s on 16 vCPUs (Intel Xeon).", "PBEsol single point of a bulk crystal, in VASP (2 atoms): 40 s on 16 vCPUs (AMD EPYC).", "RPBE bands of a film, in VASP (16 atoms): 2,923 s on 16 vCPUs (Intel Xeon).", "RPBE single point of a bulk crystal, in VASP (2 atoms): 40 s on 16 vCPUs (AMD EPYC).", "PBEsol bands with spin–orbit coupling of a film, in VASP (16 atoms): 15,006 s on 16 vCPUs (AMD EPYC)."]}